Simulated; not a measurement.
{"formula": "CrTiSe4", "space_group": "P2/m", "property": "plasma frequency and Fermi velocity", "method": {"name": "r²SCAN+rVV10", "program": "The DFT code and BoltzTraP2 26.3.1", "known_error": "In our tests on 28 metals, its plasma frequencies missed the measured ones by 13% in the median and were mostly too high, most of all in the magnets Fe and FeSn, at 1.7 and 2.6 times the measured."}, "notes": ["BoltzTraP2 interpolated the bands from 1159 irreducible k-points. The sums over the Fermi surface are at 300 K, without spin–orbit coupling. The plasma frequency is Drude's, unscreened. All electrons are taken to have one mean free path λ, which isn't calculated. Correlations that make electrons heavier are left out.", "These are the figures of the magnetic order that is given, and can change much with that order.", "The remaining notes are on the crystal's structure and ground state.", "Without a U, r²SCAN+rVV10 can turn an insulating sulfide or selenide with moments into a metal, as r²SCAN did GaV₄S₈ in our tests, though most such metals had no gap in HSE06 either.", "r²SCAN+rVV10 can give a metal moments that are too large, or that the real one lacks, and can choose the wrong order."], "structure": {"cell": {"a": 5.997, "b": 3.54, "c": 5.967, "beta": 90.39}, "sites": [["Cr", "1a", 0, 0, 0], ["Ti", "1e", 0.5, 0.5, 0], ["Se", "2m", 0.3309, 0, 0.7446], ["Se", "2n", 0.1615, 0.5, 0.2491]], "relaxed_in": "r²SCAN+rVV10", "starting_structure": "a calculated one, made by putting other elements into a structure from the Materials Project or the Crystallography Open Database and relaxing it with the learned potential PET-OMat"}, "values": {"plasma_frequency_eV": 2.86, "rms_fermi_velocity_1e5_m_per_s": 4.25, "resistivity_times_mean_free_path_1e-16_ohm_m2": 28.0, "lowest_plasma_frequency_eV": 2.23, "highest_plasma_frequency_eV": 3.5, "resistivity_times_mean_free_path_along_best_axis_1e-16_ohm_m2": 19.1, "resistivity_times_mean_free_path_along_worst_axis_1e-16_ohm_m2": 43.8, "spin_polarisation_of_current_percent": 7}, "ground_state": {"method": "r²SCAN+rVV10", "program": "dft", "energy_above_hull_meV_per_atom": 25, "magnetic_order": "ferromagnetic"}, "notes_on_the_results": {"notes": ["The plasma frequency is 3.50 eV along b, 2.72 at 15° from a and 2.23 at 15° from the normal to the ab plane, with a root mean square of 2.86.", "The resistivity times λ is 19.1 × 10⁻¹⁶ Ω m² along b, 31.3 at 22° from [10−1] and 43.8 at 22° from [101], with a harmonic mean of 28.0.", "The mean plasma frequency is 2.10 eV for the majority spin and 1.95 eV for the minority spin, which add in squares. In these sums the two spins have 0.27 and 0.09 states per eV and atom, with root-mean-square velocities of 3.60 and 5.77 × 10⁵ m/s. With one relaxation time, the current's spin polarisation is 7%, in favour of the majority spin."]}, "run_times": {"this_property": ["r²SCAN+rVV10 single point with band energies, 5 runs (6 atoms, 672 k-points, spin-polarised): from 21 s (bands at 320 k-points) to 43 s (bands at 1,159 k-points) on 16 vCPUs (AMD EPYC), summing to 2.2 min.", "BoltzTraP2, band interpolation and Boltzmann transport, 3 runs (6 atoms, 6 bands): from 7 s (168 irreducible k-points) to 9 s (1,159 irreducible k-points) on 4 vCPUs (AMD EPYC), summing to 23 s.", "Together these used 38 vCPU-minutes."]}}